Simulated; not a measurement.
{"formula": "C4H12AlLi", "space_group": "P2_1/c", "property": "Bader charges", "method": {"name": "r²SCAN+rVV10, with Bader's analysis of the density", "program": "our DFT code", "known_error": "In our tests on over 100 crystals, our DFT code's and VASP's mean charges of an element differed by 0.01 e in the median, and by about 0.3 e at most, in perchlorates, where our DFT code's match a calculation with all the electrons."}, "notes": ["Sites are numbered by element in the order of the structure's list, and are given only where an element's atoms differ by 0.05 e or more.", "A Bader charge is not an oxidation state: in a salt it's usually smaller, and in an alloy it also counts how the atoms share the space.", "Our own script averages the atoms' charges, and gives any maximum of the density on a bond between two like atoms of a non-metal or metalloid to those atoms.", "The remaining notes are on the crystal's structure and ground state.", "The gap in r²SCAN+rVV10 is typically 20 to 30% too narrow, by our tests."], "values": {"mean_charges_e": {"Li": 0.9, "Al": 2.38, "C": -0.76, "H": -0.02}, "charges_of_unlike_sites_e": {"C1": -0.79, "C2": -0.73, "C3": -0.77, "C4": -0.73, "H1": -0.02, "H2": -0.04, "H3": 0.02, "H4": -0.04, "H5": -0.03, "H6": -0.01, "H7": -0.02, "H8": -0.03, "H9": 0.0, "H10": -0.02, "H11": -0.04, "H12": -0.02}, "mean_basin_volumes_Å3": {"Li": 3.4, "Al": 4.8, "C": 15.3, "H": 7.3}}, "structure": {"cell": {"a": 6.199, "b": 11.378, "c": 10.473, "beta": 117.81}, "sites": [["Li", "4e", 0.1671, 0.0651, 0.2731], ["Al", "4e", 0.2046, 0.6929, 0.254], ["C", "4e", 0.0949, 0.1558, 0.4363], ["C", "4e", 0.1968, 0.6337, 0.7849], ["C", "4e", 0.201, 0.6027, 0.4203], ["C", "4e", 0.5048, 0.6429, 0.241], ["H", "4e", 0.0306, 0.6096, 0.791], ["H", "4e", 0.0482, 0.6082, 0.4458], ["H", "4e", 0.0421, 0.1931, 0.5142], ["H", "4e", 0.1424, 0.0642, 0.4724], ["H", "4e", 0.1976, 0.5926, 0.6903], ["H", "4e", 0.2498, 0.5096, 0.4248], ["H", "4e", 0.2648, 0.2015, 0.4584], ["H", "4e", 0.3578, 0.6052, 0.8831], ["H", "4e", 0.3528, 0.6434, 0.5144], ["H", "4e", 0.388, 0.0859, 0.1663], ["H", "4e", 0.4479, 0.5934, 0.1404], ["H", "4e", 0.6148, 0.7189, 0.2428]], "relaxed_in": "r²SCAN+rVV10", "starting_structure": "a measured one from the Crystallography Open Database"}, "ground_state": {"method": "r²SCAN+rVV10", "program": "our DFT code", "energy_above_hull_meV_per_atom": 45, "magnetic_order": "none"}, "notes_on_the_results": {"notes": ["The basins leave out 4% of the cell, where the density is under 0.001 electrons per bohr³.", "The remaining notes are on the crystal's structure and ground state.", "Its volume ends 7% smaller than in the measured structure from which it began. The calculation leaves out thermal and zero-point expansion."]}, "run_times": {"this_property": ["Our DFT code, r²SCAN+rVV10 single point with Bader charges (72 atoms, 60 k-points): 26 s on 16 vCPUs (AMD EPYC)."]}}